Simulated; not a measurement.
{"title": "Selective deposition: HfCp(NMe₂)₃ [(cyclopentadienyl)tris(dimethylamido)hafnium] on a layer of the inhibitor hexyne [3-hexyne] on bare Ru(0001)", "layer": {"each_molecule_binds_by": "hexyne → C₆H₉* + ½ H₂", "molecules_in_the_full_cell": 5, "molecules_per_nm2": 3.2, "note": "The layer is taken as given here, whether or not it would form and last at a process's temperature."}, "notation": "A star marks what is bound to the surface, and an inhibitor's group is written as its formula in square brackets.", "series": [{"series": "Selective deposition: HfCp(NMe₂)₃ [(cyclopentadienyl)tris(dimethylamido)hafnium] on a layer of hexyne [3-hexyne] on each surface", "what_changes": "the surface"}, {"series": "Selective deposition: each precursor on a layer of hexyne [3-hexyne] on bare Ru(0001)", "what_changes": "the precursor"}, {"series": "Selective deposition: HfCp(NMe₂)₃ [(cyclopentadienyl)tris(dimethylamido)hafnium] on a layer of each inhibitor on bare Ru(0001)", "what_changes": "the inhibitor"}], "method": {"slab": "The slab was cut from the bulk crystal, with 4 atomic layers. The lowest 2 are held at the bulk's places. Its pattern was then repeated in a wider cell. Learned potentials proposed the layer's packing. For this record DFT relaxed all but the 50 held atoms of the slab's 175 (Ru₁₀₀C₃₀H₄₅), in a periodic cell of 13.49 by 13.49 Å at 120° (1.57 nm²) that is 30 Å high. Those atoms and that height are the full layer's.", "dft": "Plane-wave PAW DFT, with a cutoff of 510 eV (around which the plane waves fade out), a 2×2 mesh of k-points shifted from Γ by 0.5 and 0.5 of a step, Gaussian smearing of 0.2 eV and a dipole correction. Each gas is one molecule in a box, at the same cutoff. Structures were converged on r²SCAN+rVV10's own forces, to 0.05 eV/Å, or at worst 0.1, unless a doubt says otherwise, by our optimiser, in which a learned potential only chooses the next point. Each energy is then a single point with a search for lower electronic states, magnetic ones included. The values in optB88-vdW and rev-vdW-DF2 are such single points on r²SCAN+rVV10's structures, and not those methods' own minima or saddles.", "search": "The structures were proposed by the potential PET-MAD (PET-MAD-S 1.6, learned from r²SCAN without spin), with D3(BJ) added. For binding, the whole precursor was dropped on the layer from up to 26 starts, and the lowest were briefly annealed with the layer. A reaction's own start counts as bound too, unless the potential's way in to it has a hump that would hinder it. A lower start behind such a hump is noted, or listed as a reaction if it binds by over 1.8 eV. Each search's energies count from the lowest, in DFT, of a few forms of the layer alone, among them any lower one that it had itself made. These reactions were searched, unless a note says otherwise: the sort that is fastest on the clean face and up to two others, at the roomiest places that the layer leaves, and the likeliest of a few sorts of attack on the inhibitor. For each, the precursor was lowered into the layer from up to 26 starts, held with its bonds half made, and annealed. The lowest structures were climbed to saddles, or scanned along those bonds. Where the top was low, the precursor was also drawn back out by stages, to look for a higher point on its way in. DFT then converged the best path's top and its products, but didn't follow the path between them. A saddle has a negative curvature in DFT along the reacting bonds, and may have soft unstable motions besides. Where none was reached, the top is a structure that springs held, without the springs' energy, which can lie above or below the true saddle. Where the way in has a top too, the values are for the one whose free energy at 500 K is estimated to be higher, and each rate takes whichever is higher by its own method and temperature. A second learned potential also annealed some of the best structures, and its structure is used where DFT found that clearly lower. A lower pose or path, or another reaction altogether, may exist.", "states": "All of these are r²SCAN+rVV10's, unless a key names another method. An atom's number is its place in the cell, and a bonded neighbour is any atom within about 1.3 times the sum of the covalent radii, which at a saddle can be a mere contact. Energies count from the surface before the step, with any arriving gas far away. Atoms' moments are Hirshfeld's. The dipole is the whole cell's, and is positive where its positive end is on top. The room above a site is the mean distance to the inhibitors' nearest heavy atom from points 1.5, 3 and 4.5 Å above it, each counted up to 6 Å. Positions are those of the precursor and the atoms that hold it, with the vacuum along +z.", "rates": "Rates are by transition-state theory, from each named method's energies on r²SCAN+rVV10's structures, with a value for each temperature. The spread is the range of the methods' logarithms. rev-vdW-DF2 and optB88-vdW are close kin, so their agreement shows little. Gases are ideal, with their translation, rigid rotation, symmetry number and spin. Estimated vibrations come from a rule of ours, which turns a gas's rigid motions into soft vibrations and is fitted to calculated ones, so their prefactors are only typical ones. On 919 calculated states, most of them outside that fit, it misses the free energy's thermal part by 12% on average (about 13-fold in a rate at 280 °C), and by far more with bulky ligands, so it's shifted to match a like calculated state where there is one. For a bulky precursor that is bonded or reacting on an insulator's layer, that shift instead comes from fits of ours to how tightly its structure is held, made on about 4,000 calculated states. With each face left out in turn, they miss those states' thermal part by 5% on average (about threefold in a rate at 250 °C). They're less sure in the most crowded states, and at a top that is no saddle. On a conductor's layer the same fits are used, and are less sure, since they were made on insulators. They're corrected there by half of their mean miss on the clean face, for that precursor or else for others. Every site is taken to cover 0.2 nm², to match the calculated one, to ignore its neighbours and to trap each molecule that strikes it while it's empty. Desorption follows from that by detailed balance. “At once” marks a constant over kT/h, about 10¹³ s⁻¹, where this theory fails and no spread is given. A reaction's rate is how fast an unreacted site is converted for good, if that were its only reaction. A product can fall back until its by-product leaves, or until a further step uses it up, which is assumed to take a second. Only the time that a site spends unreacted is counted, so a rate can exceed that step's. An H atom that splits off an arriving molecule on a metal is assumed not to return. The rate includes the wait for a molecule, so it can't exceed the collisions, and methods that all reach that limit may still differ on the barrier. Tunnelling, other conformers and a weakly bound molecule's free gliding are left out, so the spread isn't the whole error. These are single steps on an ideal face, and not rates of growth."}, "known_errors": ["This method's transition states missed our check against measurements: r²SCAN+rVV10 put 18 of 19, mostly of small molecules on silicon and metals, lower against the gas than experiments do, and was off by 0.38 eV on average (76% of their mean size, or 3.7 decades in a rate at 250 °C), and rev-vdW-DF2 by 0.30 eV (59%). A second check judged r²SCAN+rVV10's mean errors by pass marks that we fixed beforehand. Its measurements are mostly of small molecules, and its desorptions mostly of weakly bound ones, near 200 K. The 55 free-energy barriers to desorption from metals were 22% off, mostly too high, which passes, but is no better than guessing one value for all (rev-vdW-DF2 was 30% off, mostly too low, and misses). Without Au and Ag r²SCAN+rVV10's error is 32%, which would miss. The 31 on bare oxides and graphite were 18% off, which passes (rev-vdW-DF2 was 29% off, and misses). The 20 prefactors of desorption were 1.5 decades off, mostly too high, which only just passes, but is no better than guessing one value for all. The 16 free-energy barriers to a first reaction on metals were 26% off, mostly too low, which misses (rev-vdW-DF2 was 26% off, mostly too low, and misses). The 14 free-energy barriers to a layer's decomposition on metals were 51% off, mostly too high, which misses, and is no better than guessing one value for all (rev-vdW-DF2 was 50% off, and misses). The worst was four times too high, in a perfect layer that left its fragments no free site, and 3 more layers gave no value. The 10 chances that a precursor reacts at a collision were 4.2 decades off, too high in 8, which misses, and is no better than guessing one value for all (rev-vdW-DF2 was 4.0 decades off, too high in 8, and misses). About half of those references are our estimates from the dose that saturates a face, whereas the calculation is for its best site. The 12 chances that H₂ or CH₄ reacts at a collision with a metal were 1.6 decades off, too high in 12, which passes (rev-vdW-DF2 was 1.0 decades off, too high in 10, and passes). The 43 full layers' densities were 27% off, which misses. On metals the outcome was right for 42 of 43 molecules that react on heating, and 18 of 27 that leave whole, which misses. Another 5 of its slowest cases hadn't ended. No rate was checked for a precursor of Mo, Ru or Hf, on a native oxide, or for any precursor on a layer.", "The layer is one packing in a small periodic cell, on an ideal slab, and a missing molecule repeats in every cell. A real layer has a range of gaps, and boundaries and dirt, and can spread aside to make room. A co-reactant can also change it, as by hydrolysing a silane's remaining ligands. So these numbers don't say whether a real film grows. No barrier in a layer has been checked against a measurement.", "Forty cases on layers were searched again, from another seed and with twice the effort. In r²SCAN+rVV10, 76 bound states moved by 0.06 eV on average (5% of the binding), and three were lower by 0.2 to 0.9 eV. 126 reactions' tops moved by 0.15 eV (13% of their mean distance from the gas's level): 12 were lower by 0.2 to 1.3 eV, and 14 higher by 0.2 to 1.0. So the fastest rate at 250 °C moved over a hundredfold on 17 of 75 faces. Both searches share their potentials and their rules for sites, and can miss the same path.", "Outside the rates, energies are electronic ones, extrapolated to no smearing, with no zero-point, thermal or entropy terms and no spin–orbit coupling. They hold for this slab and coverage, and the slab's size wasn't varied for this case.", "These are calculated steps on ideal slabs, and no forecast of whether or where a film grows, even where the methods agree. A rule that we built on such steps called 22 of 50 published cases of selective deposition rightly (44%), where always saying “no selectivity” gets 25."], "on_the_full_layer": {"the_layer_alone": {"room_above_the_roomiest_site_Å": 2.4, "work_function_eV": 3.4, "dipole_e_Å": 1.52}, "binding": {"value": {"quantity": "adsorption energy of the whole precursor, which is negative where it binds", "eV": {"r²SCAN+rVV10": -0.86, "optB88-vdW": -1.04, "rev-vdW-DF2": -0.73}, "agreement": "The slab's 3 methods with dispersion agree on the sign, and span 0.31 eV, or 36% of r²SCAN+rVV10's value."}, "held_by": "no bond or hydrogen bond, going by distances", "shortest_distances_Å": {"its Hf to an inhibitor's H": 3.17}, "height_of_its_Hf_above_the_undisturbed_layer's_highest_heavy_atom_Å": 3.1, "bader_charge_of_the_bound_molecule_e": 0.01}, "reactions": [{"sort": "scission of one of its C–H bonds", "equation": "HfCp(NMe₂)₃ → C₁₁H₂₂HfN₃* + H*, by C–H scission", "outcome": "DFT converged a saddle, which in the learned potential leads from the whole precursor to the products. On the way in between the inhibitors, the potential found no hump that lay above both its own top of the reaction and a level 1.1 eV under the gas.", "doubts": ["Some of these results are doubtful; see the notes after them."], "values": [{"quantity": "energy of the saddle, from the layer and the gas apart", "eV": {"r²SCAN+rVV10": 1.01, "optB88-vdW": 1.04, "rev-vdW-DF2": 1.27}, "agreement": "The slab's 3 methods with dispersion agree on the sign, and span 0.26 eV, or 26% of r²SCAN+rVV10's value."}, {"quantity": "barrier, from the bound precursor to the saddle", "eV": {"r²SCAN+rVV10": 1.87, "optB88-vdW": 2.07, "rev-vdW-DF2": 2.0}, "agreement": "The slab's 3 methods with dispersion span 0.20 eV, or 11% of r²SCAN+rVV10's value."}, {"quantity": "that top less the same reaction's on the clean face, each from its own reactants apart, in its own cell and at its own best site, which needn't be the same one", "eV": {"r²SCAN+rVV10": 4.07, "optB88-vdW": 3.21, "rev-vdW-DF2": 3.6}, "agreement": "The slab's 3 methods with dispersion agree on the sign, and span 0.86 eV, or 21% of r²SCAN+rVV10's value."}, {"quantity": "reaction energy with all the products on the surface, from the layer and the gas apart", "eV": {"r²SCAN+rVV10": 0.38, "optB88-vdW": 0.32, "rev-vdW-DF2": 0.5}, "agreement": "The slab's 3 methods with dispersion agree on the sign, and span 0.18 eV, or 47% of r²SCAN+rVV10's value."}], "states": [{"state": "the reaction's top", "energy_eV": 1.01, "lengths_Å": {"C196–H201": 1.83, "H201–Ru96": 1.83, "C196–Ru96": 3.16}, "height_of_its_Hf_above_the_undisturbed_layer's_highest_heavy_atom_Å": 1.9, "bonded_neighbours_Å": {"Ru96": "H201 1.83, 9 Ru at 2.59 to 2.76", "C196": "H199 1.08, H200 1.09, N197 1.34", "H201": "Ru96 1.83, Ru76 1.99"}, "bader_charges_e": {"Ru96": 0.02, "C196": 0.49, "H201": -0.18}, "work_function_eV": 2.59, "dipole_e_Å": 2.22}, {"state": "the products on the surface", "energy_eV": 0.38, "lengths_Å": {"C196–H201": 7.01, "H201–Ru96": 1.88, "C196–Ru96": 6.92}, "height_of_its_Hf_above_the_undisturbed_layer's_highest_heavy_atom_Å": 3.5, "bonded_neighbours_Å": {"Ru96": "H201 1.88, 9 Ru at 2.57 to 2.72", "C196": "H199 1.08, H200 1.08, N197 1.35", "H201": "Ru76 1.86, Ru96 1.88, Ru80 1.91"}, "bader_charges_e": {"Ru96": 0.06, "C196": 0.46, "H201": -0.28}, "moments_muB": {"cell": 0.8, "Ru96": 0.0, "C196": 0.41, "H201": 0.0}, "work_function_eV": 2.79, "dipole_e_Å": 2.06}], "positions_Å": {"the reaction's top": "Ru76 5.41 12.39 12.44; Ru96 6.76 10.14 12.36; Hf176 6.74 10.82 18.45; C177 4.38 10.88 19.41; C178 4.40 9.85 18.45; C179 5.29 8.84 18.91; C180 5.81 9.25 20.16; C181 5.25 10.52 20.46; H182 3.81 11.79 19.33; H183 3.85 9.82 17.52; H184 5.50 7.91 18.41; H185 6.51 8.71 20.77; H186 5.47 11.11 21.34; C187 7.71 13.42 17.94; N188 6.68 12.80 18.77; C189 5.94 13.80 19.49; H190 7.27 14.08 17.19; H191 8.41 14.01 18.54; H192 8.30 12.67 17.40; H193 5.21 13.34 20.16; H194 6.61 14.42 20.10; H195 5.41 14.47 18.81; C196 7.26 11.21 15.29; N197 7.06 10.41 16.35; C198 7.59 9.06 16.19; H199 6.92 12.24 15.36; H200 8.08 11.00 14.60; H201 6.21 11.15 13.78; H202 7.41 8.70 15.17; H203 8.66 9.01 16.39; H204 7.09 8.37 16.89; C205 9.02 8.91 19.28; N206 8.59 10.28 19.13; C207 9.60 11.17 19.67; H208 9.98 8.73 18.77; H209 9.17 8.65 20.35; H210 8.30 8.21 18.87; H211 10.54 11.09 19.12; H212 9.82 10.93 20.73; H213 9.27 12.21 19.64"}, "notes_on_the_results": {"doubts": ["Its product has a HfC₁₁H₂₂N₃ with no bond to the face or the layer. Whether that would stay wasn't calculated."]}}, {"sort": "scission of its Hf–NMe₂ bond", "equation": "HfCp(NMe₂)₃ → Hf(C₅H₅)(NMe₂)₂* + NMe₂*"}], "not_searched": ["No attack on the inhibitor was searched, since none of the usual sorts suits it and this precursor."], "rates": {"celsius": [150, 250, 350], "gas_pressure_Pa": 10, "log10_collisions_with_a_site_per_second": [4.1, 4.1, 4.0], "the_whole_molecule": {"vibrations": "estimated", "entropy_of_adsorption_J_per_mol_K_at_250_C_and_1_bar": -215, "desorption": {"log10_prefactor_per_second_at_250_C": 19.1, "arrhenius_activation_energy_eV_at_250_C": {"r²SCAN+rVV10": 0.75, "optB88-vdW": 0.92}, "log10_rate_constant_per_second": {"r²SCAN+rVV10": [10.2, 11.9, 13.1], "rev-vdW-DF2": [11.8, "at once", "at once"], "optB88-vdW": [8.1, 10.2, 11.6], "spread": [3.7, null, null]}}, "log10_share_of_sites_taken_if_it_did_not_react": {"r²SCAN+rVV10": [-6.1, -7.8, -9.0], "rev-vdW-DF2": [-7.7, -9.1, -10.1], "optB88-vdW": [-4.0, -6.1, -7.6], "spread": [3.7, 3.0, 2.5]}}, "reactions": [{"equation": "HfCp(NMe₂)₃ → C₁₁H₂₂HfN₃* + H*, by C–H scission", "note": "By r²SCAN+rVV10 at 150 °C its H could return within a second, so its rate holds only if that H is carried off.", "vibrations": "estimated", "over_its_transition_state_from_the_bound_molecule": {"log10_prefactor_per_second_at_250_C": 11.2, "arrhenius_activation_energy_eV_at_250_C": {"r²SCAN+rVV10": 1.66, "rev-vdW-DF2": 1.79, "optB88-vdW": 1.86}, "log10_rate_constant_per_second": {"r²SCAN+rVV10": [-8.6, -4.8, -2.2], "rev-vdW-DF2": [-10.1, -6.0, -3.2], "optB88-vdW": [-10.9, -6.7, -3.8], "spread": [2.3, 1.9, 1.6]}}, "log10_reverse_rate_constant_per_second": {"r²SCAN+rVV10": [3.4, 4.8, 5.9], "rev-vdW-DF2": [1.7, 3.5, 4.8], "optB88-vdW": [2.4, 4.1, 5.2], "spread": [1.7, 1.3, 1.1]}, "log10_chance_that_a_colliding_molecule_reacts_before_it_leaves": {"r²SCAN+rVV10": [-18.8, -16.7, -15.3], "rev-vdW-DF2": [-21.8, -19.2, -17.4], "optB88-vdW": [-19.0, -16.9, -15.5], "spread": [3.0, 2.5, 2.1]}, "log10_rate_per_site_per_second_if_it_were_the_only_reaction": {"r²SCAN+rVV10": [-14.7, -12.7, -11.2], "rev-vdW-DF2": [-17.7, -15.1, -13.3], "optB88-vdW": [-14.9, -12.9, -11.4], "spread": [3.0, 2.4, 2.1]}}, {"equation": "HfCp(NMe₂)₃ → Hf(C₅H₅)(NMe₂)₂* + NMe₂*"}]}}, "on_the_layer_with_one_molecule_missing": {"the_layer_alone": {"room_above_the_roomiest_site_Å": 2.9, "work_function_eV": 3.57, "dipole_e_Å": 1.39}, "binding": {"value": {"quantity": "adsorption energy of the whole precursor, which is negative where it binds", "eV": {"r²SCAN+rVV10": -0.77, "optB88-vdW": -0.93, "rev-vdW-DF2": -0.65}, "agreement": "The slab's 3 methods with dispersion agree on the sign, and span 0.28 eV, or 36% of r²SCAN+rVV10's value."}, "held_by": "no bond or hydrogen bond, going by distances", "shortest_distances_Å": {"its H to an inhibitor's C": 2.59}, "height_of_its_Hf_above_the_undisturbed_layer's_highest_heavy_atom_Å": 3.5, "bader_charge_of_the_bound_molecule_e": 0.02}, "reactions": [{"sort": "scission of one of its C–H bonds", "equation": "HfCp(NMe₂)₃ → C₁₁H₂₂HfN₃* + H*, by C–H scission", "outcome": "DFT converged a saddle, which in the learned potential leads from the whole precursor to the products. On the way in between the inhibitors, the potential found no hump that lay above both its own top of the reaction and a level 1.1 eV under the gas.", "values": [{"quantity": "energy of the saddle, from the layer and the gas apart", "eV": {"r²SCAN+rVV10": 0.26, "optB88-vdW": 0.31, "rev-vdW-DF2": 0.51}, "agreement": "The slab's 3 methods with dispersion agree on the sign, and span 0.25 eV, or 96% of r²SCAN+rVV10's value."}, {"quantity": "barrier, from the bound precursor to the saddle", "eV": {"r²SCAN+rVV10": 1.03, "optB88-vdW": 1.24, "rev-vdW-DF2": 1.16}, "agreement": "The slab's 3 methods with dispersion span 0.21 eV, or 20% of r²SCAN+rVV10's value."}, {"quantity": "that top less the same reaction's on the clean face, each from its own reactants apart, in its own cell and at its own best site, which needn't be the same one", "eV": {"r²SCAN+rVV10": 3.31, "optB88-vdW": 2.48, "rev-vdW-DF2": 2.84}, "agreement": "The slab's 3 methods with dispersion agree on the sign, and span 0.83 eV, or 25% of r²SCAN+rVV10's value."}, {"quantity": "reaction energy with all the products on the surface, from the layer and the gas apart", "eV": {"r²SCAN+rVV10": -0.28, "optB88-vdW": -0.08, "rev-vdW-DF2": 0.08}, "agreement": "The slab's 3 methods with dispersion disagree on the sign, and span 0.36 eV, or 129% of r²SCAN+rVV10's value."}], "states": [{"state": "the reaction's top", "energy_eV": 0.26, "lengths_Å": {"C181–H186": 1.7, "H186–Ru78": 1.74, "C181–Ru78": 2.48}, "height_of_its_Hf_above_the_undisturbed_layer's_highest_heavy_atom_Å": 2.0, "bonded_neighbours_Å": {"Ru78": "H186 1.74, C181 2.48, 9 Ru at 2.64 to 2.75", "C181": "H184 1.09, H185 1.12, N182 1.38, Ru78 2.48", "H186": "Ru78 1.74"}, "bader_charges_e": {"Ru78": 0.08, "C181": 0.34, "H186": -0.13}, "work_function_eV": 3.02, "dipole_e_Å": 1.86}, {"state": "the products on the surface", "energy_eV": -0.28, "lengths_Å": {"C181–H186": 2.52, "H186–Ru78": 1.89, "C181–Ru78": 2.17}, "height_of_its_Hf_above_the_undisturbed_layer's_highest_heavy_atom_Å": 1.8, "bonded_neighbours_Å": {"Ru78": "H186 1.89, C181 2.17, 9 Ru at 2.64 to 2.79", "C181": "H184 1.10, H185 1.19, N182 1.41, Ru78 2.17", "H186": "Ru99 1.85, Ru79 1.86, Ru78 1.89"}, "bader_charges_e": {"Ru78": 0.2, "C181": 0.25, "H186": -0.27}, "work_function_eV": 3.14, "dipole_e_Å": 1.75}], "positions_Å": {"the reaction's top": "Ru78 6.78 0.77 12.41; Hf161 6.73 1.03 17.91; C162 8.21 0.45 19.87; C163 9.07 0.55 18.74; C164 8.73 -0.50 17.86; C165 7.66 -1.23 18.43; C166 7.35 -0.64 19.68; H167 8.21 1.11 20.72; H168 9.84 1.29 18.58; H169 9.20 -0.71 16.90; H170 7.17 -2.08 17.98; H171 6.57 -0.97 20.35; C172 7.75 3.70 19.43; N173 6.81 2.90 18.68; C174 5.68 3.70 18.26; H175 7.29 4.11 20.35; H176 8.09 4.56 18.84; H177 8.63 3.13 19.72; H178 5.18 4.17 19.12; H179 4.93 3.09 17.74; H180 5.98 4.51 17.57; C181 7.09 0.39 14.83; N182 7.01 1.35 15.82; C183 7.41 2.69 15.42; H184 6.85 -0.62 15.18; H185 8.05 0.36 14.26; H186 5.85 0.10 13.71; H187 8.25 2.66 14.70; H188 7.74 3.27 16.28; H189 6.58 3.22 14.93; C190 4.38 -0.77 17.62; N191 4.80 0.47 18.25; C192 3.98 0.80 19.39; H193 3.36 -0.69 17.22; H194 4.40 -1.62 18.32; H195 5.03 -1.02 16.78; H196 4.00 0.01 20.15; H197 4.33 1.73 19.86; H198 2.93 0.94 19.10"}}, {"sort": "scission of its Hf–NMe₂ bond", "equation": "HfCp(NMe₂)₃ → Hf(C₅H₅)(NMe₂)₂* + NMe₂*", "outcome": "DFT converged a saddle, which in the learned potential leads from the whole precursor to the products. On the way in between the inhibitors, the potential found no hump that lay above both its own top of the reaction and a level 1.1 eV under the gas.", "values": [{"quantity": "energy of the saddle, from the layer and the gas apart", "eV": {"r²SCAN+rVV10": 1.84, "optB88-vdW": 1.87, "rev-vdW-DF2": 2.11}, "agreement": "The slab's 3 methods with dispersion agree on the sign, and span 0.27 eV, or 15% of r²SCAN+rVV10's value."}, {"quantity": "barrier, from the bound precursor to the saddle", "eV": {"r²SCAN+rVV10": 2.61, "optB88-vdW": 2.8, "rev-vdW-DF2": 2.76}, "agreement": "The slab's 3 methods with dispersion span 0.19 eV, or 7% of r²SCAN+rVV10's value."}, {"quantity": "that top less the same reaction's on the clean face, each from its own reactants apart, in its own cell and at its own best site, which needn't be the same one", "eV": {"r²SCAN+rVV10": 4.32, "optB88-vdW": 3.57, "rev-vdW-DF2": 3.88}, "agreement": "The slab's 3 methods with dispersion agree on the sign, and span 0.75 eV, or 17% of r²SCAN+rVV10's value."}, {"quantity": "reaction energy with all the products on the surface, from the layer and the gas apart", "eV": {"r²SCAN+rVV10": 0.81, "optB88-vdW": 0.89, "rev-vdW-DF2": 1.09}, "agreement": "The slab's 3 methods with dispersion agree on the sign, and span 0.28 eV, or 35% of r²SCAN+rVV10's value."}], "states": [{"state": "the reaction's top", "energy_eV": 1.84, "lengths_Å": {"Hf161–N173": 3.21, "N173–Ru82": 2.17}, "height_of_its_Hf_above_the_undisturbed_layer's_highest_heavy_atom_Å": 1.9, "bonded_neighbours_Å": {"Ru82": "N173 2.17, 9 Ru at 2.64 to 2.76", "Hf161": "N191 2.02, N182 2.03, H177 2.09, H179 2.26, C164 2.45, C165 2.48, C163 2.53, C166 2.55, C162 2.59", "N173": "C172 1.42, C174 1.43, Ru82 2.17"}, "bader_charges_e": {"Ru82": 0.19, "Hf161": 2.27, "N173": -1.06}, "work_function_eV": 2.53, "dipole_e_Å": 2.28}, {"state": "the products on the surface", "energy_eV": 0.81, "lengths_Å": {"Hf161–N173": 3.54, "N173–Ru82": 2.15}, "height_of_its_Hf_above_the_undisturbed_layer's_highest_heavy_atom_Å": 1.9, "bonded_neighbours_Å": {"Ru82": "N173 2.15, 9 Ru at 2.57 to 2.78", "Hf161": "N191 2.01, N182 2.02, C165 2.45, C164 2.45, C163 2.50, C166 2.54, C162 2.57", "N173": "C172 1.43, C174 1.44, Ru82 2.15, Ru83 2.18"}, "bader_charges_e": {"Ru82": 0.13, "Hf161": 2.26, "N173": -1.05}, "work_function_eV": 2.18, "dipole_e_Å": 2.6}]}], "not_searched": ["No attack on the inhibitor was searched, since none of the usual sorts suits it and this precursor."], "rates": {"celsius": [150, 250, 350], "gas_pressure_Pa": 10, "log10_collisions_with_a_site_per_second": [4.1, 4.1, 4.0], "the_whole_molecule": {"vibrations": "estimated", "entropy_of_adsorption_J_per_mol_K_at_250_C_and_1_bar": -215, "desorption": {"log10_prefactor_per_second_at_250_C": 19.1, "arrhenius_activation_energy_eV_at_250_C": {"r²SCAN+rVV10": 0.65, "optB88-vdW": 0.82}, "log10_rate_constant_per_second": {"r²SCAN+rVV10": [11.3, 12.8, "at once"], "rev-vdW-DF2": [12.7, "at once", "at once"], "optB88-vdW": [9.4, 11.2, 12.5], "spread": [3.3, null, null]}}, "log10_share_of_sites_taken_if_it_did_not_react": {"r²SCAN+rVV10": [-7.2, -8.7, -9.8], "rev-vdW-DF2": [-8.6, -9.9, -10.7], "optB88-vdW": [-5.2, -7.2, -8.5], "spread": [3.4, 2.7, 2.2]}}, "reactions": [{"equation": "HfCp(NMe₂)₃ → C₁₁H₂₂HfN₃* + H*, by C–H scission", "note": "By r²SCAN+rVV10 at 150 °C its H could return within a second, so its rate holds only if that H is carried off.", "vibrations": "estimated", "over_its_transition_state_from_the_bound_molecule": {"log10_prefactor_per_second_at_250_C": 11.6, "arrhenius_activation_energy_eV_at_250_C": {"r²SCAN+rVV10": 0.82, "rev-vdW-DF2": 0.95, "optB88-vdW": 1.03}, "log10_rate_constant_per_second": {"r²SCAN+rVV10": [1.8, 3.7, 5.0], "rev-vdW-DF2": [0.2, 2.4, 3.9], "optB88-vdW": [-0.7, 1.6, 3.2], "spread": [2.5, 2.1, 1.8]}}, "log10_reverse_rate_constant_per_second": {"r²SCAN+rVV10": [6.9, 8.2, 9.1], "rev-vdW-DF2": [8.2, 9.2, 9.9], "optB88-vdW": [8.6, 9.6, 10.2], "spread": [1.7, 1.4, 1.1]}, "log10_chance_that_a_colliding_molecule_reacts_before_it_leaves": {"r²SCAN+rVV10": [-9.5, -9.1, -8.9], "rev-vdW-DF2": [-12.4, -11.5, -10.9], "optB88-vdW": [-10.1, -9.6, -9.3], "spread": [2.9, 2.4, 2.0]}, "log10_rate_per_site_per_second_if_it_were_the_only_reaction": {"r²SCAN+rVV10": [-5.3, -5.1, -4.8], "rev-vdW-DF2": [-8.3, -7.5, -6.8], "optB88-vdW": [-6.0, -5.5, -5.2], "spread": [3.0, 2.4, 2.0]}}, {"equation": "HfCp(NMe₂)₃ → Hf(C₅H₅)(NMe₂)₂* + NMe₂*", "note": "By r²SCAN+rVV10 at 150 °C its product mostly falls back, so its rate rests on the assumed further step, and would be higher if that is quicker, as when its parts move apart on the metal or one of them desorbs.", "vibrations": "estimated", "over_its_transition_state_from_the_bound_molecule": {"log10_prefactor_per_second_at_250_C": 10.7, "log10_rate_constant_per_second": {"r²SCAN+rVV10": [-19.0, -13.3, -9.5], "rev-vdW-DF2": [-20.8, -14.8, -10.7], "optB88-vdW": [-21.3, -15.2, -11.0], "spread": [2.3, 1.9, 1.5]}}, "log10_rate_per_site_per_second_if_it_were_the_only_reaction": {"r²SCAN+rVV10": [-26.7, -24.9, -23.8], "rev-vdW-DF2": [-30.1, -27.6, -26.1], "optB88-vdW": [-27.6, -25.7, -24.4], "spread": [3.4, 2.7, 2.3]}}]}}, "run_times": ["annealing of the layer with the learned potential PET-MAD and D3(BJ), 2 runs (160 to 175 atoms): 296 to 1,172 s each on 16 vCPUs (AMD EPYC, Intel Xeon).", "search for the precursor's poses on the layer with the learned potential PET-MAD and D3(BJ), 2 runs (198 to 213 atoms): 901 to 948 s each on 16 vCPUs (AMD EPYC).", "search for the precursor's reaction in the layer with the learned potential PET-MAD and D3(BJ), 4 runs (198 to 213 atoms): 2,341 to 3,873 s each on 16 vCPUs (AMD EPYC, Intel Xeon).", "r²SCAN+rVV10 relaxation of a molecule in the DFT code, with the learned potential PET-MAD choosing the steps (38 atoms): 99 s on 16 vCPUs (AMD EPYC).", "r²SCAN+rVV10 single point of a molecule in the DFT code, with a search for lower electronic states (38 atoms): 65 s on 16 vCPUs (AMD EPYC).", "r²SCAN+rVV10 relaxation, with the learned potential PET-MAD choosing the steps, 15 runs (160 to 213 atoms): 67 to 1,257 s each on 16 vCPUs (AMD EPYC, Intel Xeon).", "anneals by molecular dynamics, and relaxations with a learned potential, and not DFT, 8 runs (198 to 213 atoms): 78 to 244 s each on one shared H100.", "r²SCAN+rVV10 single point, with a search for lower electronic states, 12 runs (160 to 213 atoms): 1,826 to 7,464 s each on 16 vCPUs (AMD EPYC, Intel Xeon).", "r²SCAN+rVV10 search for a saddle in the DFT code, with the learned potential PET-MAD choosing the steps, 4 runs (198 to 213 atoms): 383 to 1,012 s each on 16 vCPUs (AMD EPYC, Intel Xeon).", "r²SCAN+rVV10 relaxation, with the learned potential PET-MAD choosing the steps (213 atoms): 926 s on 32 vCPUs (AMD EPYC).", "r²SCAN+rVV10 single point, with a search for lower electronic states (213 atoms): 846 s on 32 vCPUs (Intel Xeon).", "r²SCAN+rVV10 held relaxation, with the learned potential PET-MAD choosing the steps (213 atoms): 706 s on 16 vCPUs (AMD EPYC).", "rev-vdW-DF2 single point, with a search for lower electronic states, 11 runs (160 to 213 atoms): 833 to 3,489 s each on 16 vCPUs (AMD EPYC, Intel Xeon).", "optB88-vdW single point, with a search for lower electronic states, 11 runs (160 to 213 atoms): 784 to 3,467 s each on 16 vCPUs (AMD EPYC, Intel Xeon).", "rev-vdW-DF2 single point of a molecule in the DFT code, with a search for lower electronic states (38 atoms): 35 s on 16 vCPUs (AMD EPYC).", "optB88-vdW single point of a molecule in the DFT code, with a search for lower electronic states (38 atoms): 25 s on 16 vCPUs (AMD EPYC).", "rev-vdW-DF2 single point, with a search for lower electronic states (213 atoms): 586 s on 32 vCPUs (Intel Xeon).", "optB88-vdW single point, with a search for lower electronic states (213 atoms): 463 s on 32 vCPUs (AMD EPYC)."]}